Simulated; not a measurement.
{"formula": "(H3O)2MgZr2(SO4)6·2H2O", "space_group": "P1", "property": "vacancy", "of": {"defect": "O vacancy", "charge": 0}, "method": {"name": "r²SCAN+rVV10 supercell, relaxed in a fixed cell", "program": "dft", "known_error": "In 25 pure metals the vacancy's energy was 0.3 eV from the measured one on average and up to 1.1 eV off, and O's in twelve oxides 0.8 eV and up to 1.9; no alloy or metallic compound was checked, and of magnetic compounds only two oxides, whose O vacancies were 0.3 and 0.9 eV too high."}, "notes": ["Only the neutral defect was calculated, though in a crystal with a gap a charged one may cost less.", "An element's sites are numbered in the order in which the structure lists them.", "The remaining notes are on the crystal's structure and ground state.", "The gap in r²SCAN+rVV10 is typically 20 to 30% too narrow, by our tests."], "caution": "Some of these results are doubtful; see the notes after them.", "values": {"formation_energy_with_its_atom_put_in_its_element_eV": null, "element_as": null, "change_of_net_moment_muB": null}, "structure": {"cell": {"a": 5.054, "b": 8.298, "c": 12.719, "alpha": 92.51, "beta": 91.53, "gamma": 95.56}, "sites": [["Mg", "1a", 0.0474, -0.0027, 0.0048], ["Zr", "1a", 0.1385, 0.4199, 0.9739], ["Zr", "1a", 0.6826, 0.1692, 0.6234], ["H", "1a", 0.033, 0.6349, 0.6283], ["H", "1a", 0.1089, 0.0767, 0.3485], ["H", "1a", 0.1308, 0.9337, 0.2545], ["H", "1a", 0.2632, 0.9079, 0.3727], ["H", "1a", 0.2867, 0.7082, 0.6849], ["H", "1a", 0.5182, 0.5108, 0.3904], ["H", "1a", 0.5516, 0.5944, 0.2773], ["H", "1a", 0.643, 0.4146, 0.2875], ["H", "1a", 0.5717, 0.8357, 0.9765], ["H", "1a", 0.716, 0.8261, 0.8719], ["S", "1a", 0.1869, 0.329, 0.4779], ["S", "1a", 0.2019, 0.0773, 0.8042], ["S", "1a", 0.1843, 0.6906, 0.1197], ["S", "1a", 0.5915, 0.216, 0.1075], ["S", "1a", 0.6512, 0.8656, 0.5147], ["S", "1a", 0.6362, 0.5135, 0.7993], ["O", "1a", 0.0263, 0.8309, 0.1196], ["O", "1a", 0.0071, 0.534, 0.1195], ["O", "1a", 0.1306, 0.1836, 0.8984], ["O", "1a", 0.1267, 0.2544, 0.373], ["O", "1a", 0.1125, 0.9552, 0.3296], ["O", "1a", 0.1807, 0.9169, 0.8455], ["O", "1a", 0.1601, 0.6135, 0.6827], ["O", "1a", 0.324, 0.4901, 0.4737], ["O", "1a", 0.3791, 0.7089, 0.2051], ["O", "1a", 0.4209, 0.0674, 0.0755], ["O", "1a", 0.3093, 0.6716, 0.013], ["O", "1a", 0.3612, 0.222, 0.5375], ["O", "1a", 0.4699, 0.1325, 0.7722], ["O", "1a", 0.4682, 0.3571, 0.0632], ["O", "1a", 0.4638, 0.8291, 0.4257], ["O", "1a", 0.6384, 0.5223, 0.3251], ["O", "1a", 0.3786, 0.4589, 0.8475], ["O", "1a", 0.6289, 0.2377, 0.2201], ["O", "1a", 0.5093, 0.9219, 0.6127], ["O", "1a", 0.6572, 0.6813, 0.7774], ["O", "1a", 0.716, 0.8898, 0.9388], ["O", "1a", 0.6794, 0.407, 0.7085], ["O", "1a", 0.8587, 0.2115, 0.0557], ["O", "1a", 0.8192, 0.0263, 0.4989], ["O", "1a", 0.8112, 0.7367, 0.533], ["O", "1a", 0.8375, 0.4831, 0.8859], ["O", "1a", 0.9434, 0.3339, 0.5409], ["O", "1a", 1.0085, 0.099, 0.7187]], "relaxed_in": "r²SCAN+rVV10", "starting_structure": "a calculated one from the Alexandria database"}, "ground_state": {"method": "r²SCAN+rVV10", "program": "dft", "energy_above_hull_meV_per_atom": 54, "magnetic_order": "none"}, "notes_on_the_results": {"notes": ["Its energy isn't settled. Of the 52 atoms over 5.0 Å away, it moves 1 by more than the 0.5 Å that is allowed. The largest such move is H's 0.86 Å, so the supercell may be too small for it, or the crystal unstable. In a supercell of 94 atoms that repeats every 9.3 Å, the calculation gave 2.05 eV for the vacancy on O20, against O₂ molecules. A lone vacancy's energy in this crystal may be very different, so nothing here counts as a value. A learned potential (PET-OMat) gave DFT its first guess.", "The remaining notes are on the crystal's structure and ground state.", "The crystal's relaxation moved far from the starting structure.", "Another structure of this formula, one from the Materials Project in space group P1 too but with its atoms arranged differently, lies 18 meV per atom below the crystal."]}, "run_times": {"this_property": ["The learned potential PET-OMat, relaxations of a supercell with a vacancy (93 atoms, 28 defect positions): 15 min on 16 vCPUs (AMD EPYC).", "r²SCAN+rVV10 relaxation in a fixed cell, 25 runs (8 k-points): from 37 s (93 atoms, 14 steps) to 2.6 min (93 atoms, 17 steps) on 16 vCPUs, summing to 39 min.", "r²SCAN+rVV10 single point, 65 runs: from 18 s (93 atoms, 8 k-points) to 72 s (93 atoms, 8 k-points, spin-polarised) on 16 vCPUs, summing to 51 min.", "Together these used 28 vCPU-hours.", "Its runs, timed or not, include those on the perfect crystal, but not any shared ones behind its element's energy."]}}